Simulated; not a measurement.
{"formula": "W2MoTe4Se2", "space_group": "P3m1", "property": "Seebeck coefficient against doping and temperature", "of": {"carriers": "electrons"}, "method": {"name": "Boltzmann equation at a constant relaxation time, on HSE06's bands with spin–orbit coupling, as our own script fitted them to its levels and r²SCAN's", "program": "The DFT code and BoltzTraP2 26.3.1", "known_error": "In our tests on 16 doped crystals with gaps under 1 eV in r²SCAN, it missed 66 measured coefficients by 20 μV/K in the median, and nine in ten by under 70. Our checks add no k-points between the lines that a note describes, so a value can occasionally be off by several times what they show, above all where many bands cross near an edge, as in a supercell."}, "notes": ["The undoped values hang on the gap, and the coefficient above all on the assumption that electrons and holes have the same relaxation time. At 300 K they hold only for a perfect crystal, since a real one's defects can outnumber so few carriers.", "Each mass is that of one parabolic band with as many electrons and the same conductivity or Seebeck coefficient. Those are of the electrons alone, and count the undoped crystal's own among them.", "While one sign of carrier conducts, the coefficient depends on how the relaxation time changes with energy, and not on its length. The second set of values has scattering in proportion to the density of states, which in doped crystals missed measurements by more, nearly always falling short, and sometimes had the wrong sign.", "The highest power factor is sought among the dopings of 10¹⁷ to 10²¹ per cm³ that give the coefficient the carriers' own sign, and leave the Fermi level within 0.5 eV of the gap.", "Doping only moves the Fermi level in the static crystal's bands, which is crude at 10²¹ per cm³. Phonon drag and polarons are left out, and whether the crystal can be so doped or so heated isn't calculated.", "The remaining notes are on the crystal's structure and ground state.", "The ground state's two gaps alone don't show whether spin–orbit coupling has inverted the bands.", "With spin–orbit coupling a gap in r²SCAN+rVV10 is usually too narrow, unless the bands are inverted, so it needn't be nearer the real one than the gap without."], "caution": "Some of these results are doubtful; see the notes after them.", "values": {"net_doping_per_cm3": [1e+18, 1e+19, 1e+20, 1e+21], "seebeck_coefficient_microvolt_per_K": {"300 K": [-419, -229, -74, null], "600 K": [-289, -302, -121, null], "900 K": [-147, -256, -157, null]}, "seebeck_coefficient_with_scattering_by_density_of_states_microvolt_per_K": {"300 K": [-367, -181, -66, null], "600 K": [-244, -270, -103, null], "900 K": [-113, -221, -128, null]}, "seebeck_coefficient_by_axis_microvolt_per_K": {"a": {"300 K": [-419, -229, -74, null], "600 K": [-289, -302, -121, null], "900 K": [-147, -256, -157, null]}, "c": {"300 K": [null, null, null, null], "600 K": [null, null, null, null], "900 K": [null, null, null, null]}}, "conductivity_over_relaxation_time_1e18_per_ohm_m_s": {"300 K": [0.08, 0.76, 6.4, null], "600 K": [0.13, 0.68, 6.1, null], "900 K": [0.53, 0.83, 5.7, null]}, "conductivity_over_relaxation_time_by_axis_1e18_per_ohm_m_s": {"a": {"300 K": [0.12, 1.1, 9.7, null], "600 K": [0.19, 1.0, 9.2, null], "900 K": [0.8, 1.3, 8.5, null]}, "c": {"300 K": [null, null, null, null], "600 K": [null, null, null, null], "900 K": [null, null, null, null]}}, "undoped_seebeck_coefficient_microvolt_per_K": {"300 K": -199, "600 K": -130, "900 K": -124}, "undoped_seebeck_coefficient_with_scattering_by_density_of_states_microvolt_per_K": {"300 K": -201, "600 K": -85, "900 K": -91}, "undoped_seebeck_coefficient_by_axis_microvolt_per_K": {"a": {"300 K": -199, "600 K": -130, "900 K": -123}, "c": {"300 K": null, "600 K": null, "900 K": null}}, "undoped_conductivity_over_relaxation_time_1e18_per_ohm_m_s": {"300 K": 0.0011, "600 K": 0.1, "900 K": 0.52}, "undoped_conductivity_over_relaxation_time_by_axis_1e18_per_ohm_m_s": {"a": {"300 K": 0.0017, "600 K": 0.15, "900 K": 0.78}, "c": {"300 K": null, "600 K": null, "900 K": null}}, "undoped_carriers_of_each_sign_per_cm3": {"300 K": 8800000000000000.0, "600 K": 9.1e+17, "900 K": 5.4e+18}, "fermi_level_above_the_conduction_band_bottom_eV": {"300 K": [-0.07, 0.0, 0.11, null], "600 K": [-0.16, -0.06, 0.1, null], "900 K": [-0.19, -0.13, 0.08, null]}, "conductivity_mass_in_electron_masses": {"300 K": [0.35, 0.37, 0.44, null], "600 K": [0.41, 0.42, 0.46, null], "900 K": [0.46, 0.46, 0.5, null]}, "seebeck_mass_in_electron_masses": {"300 K": [0.56, 0.57, 0.55, null], "600 K": [0.54, 0.54, 0.49, null], "900 K": [0.5, 0.5, 0.47, null]}, "highest_power_factor_over_relaxation_time_1e10_W_per_m_K2_s": {"300 K": 4.7, "600 K": 9.8, "900 K": null}, "doping_at_that_power_factor_per_cm3": {"300 K": 3e+19, "600 K": 6e+19, "900 K": null}, "seebeck_coefficient_at_that_power_factor_microvolt_per_K": {"300 K": -146, "600 K": -165, "900 K": null}, "with_a_coefficient_of_at_least_100_microvolt_per_K": {"highest_power_factor_over_relaxation_time_1e10_W_per_m_K2_s": {"900 K": 14}, "doping_at_that_power_factor_per_cm3": {"900 K": 9e+19}, "seebeck_coefficient_at_that_power_factor_microvolt_per_K": {"900 K": -163}}, "gap_of_these_bands_eV": 0.38}, "structure": {"cell": {"a": 3.451, "c": 21.482}, "sites": [["W", "1a", 0, 0, 0], ["W", "1a", 0, 0, 0.3481], ["Mo", "1b", "1/3", "2/3", 0.6654], ["Te", "1a", 0, 0, 0.5803], ["Te", "1a", 0, 0, 0.7505], ["Te", "1b", "1/3", "2/3", 0.0854], ["Te", "1b", "1/3", "2/3", 0.9146], ["Se", "1b", "1/3", "2/3", 0.2729], ["Se", "1b", "1/3", "2/3", 0.4233]], "relaxed_in": "r²SCAN+rVV10", "starting_structure": "a calculated one from the Alexandria database"}, "ground_state": {"method": "r²SCAN+rVV10", "program": "dft", "energy_above_hull_meV_per_atom": 52, "magnetic_order": "none"}, "notes_on_the_results": {"notes": ["The bands are r²SCAN's, corrected by a fit to HSE06's own levels at 47 k-points. Near the edges the fit misses a point that is left out of it by about 6 meV, on average.", "The bands have a gap of 0.38 eV, against a gap of 0.21 eV in r²SCAN with spin–orbit coupling. HSE06 was made self-consistent on a thin k-mesh, which can widen a narrow gap by about 0.05 eV.", "The sums count the calculated bands' states within 1.2 eV of the band edges, with BoltzTraP2's limit on the Fermi function's argument (fd._FD_XMAX) set to 60. For the second set, our script finds the mean squared velocity at each energy in bins of 0.005 meV, on up to eight randomly shifted k-meshes.", "BoltzTraP2 interpolated the bands from 457 k-points that symmetry leaves distinct, and misses further points near the edges by about 1 meV. The crystal's lattice planes lie up to 21.5 Å apart, so each k-point near a band edge was put on a line of 16 across the zone, at right angles to those planes. As a check, the sums were repeated with lines of half as many, and with a Fourier series that is smoother from one line to the next, each time with other random shifts. That changes the given tables of Seebeck coefficients and conductivities by 5% or less, with a coefficient's size taken as at least 86 μV/K and at most 500. Any that it changes by over 5%, or doesn't give, is null, as is an axis's coefficient wherever its conductivity is. So is any mass or power factor that rests on one, or itself changes by over 10%, or whose best doping isn't settled. The values along an axis are null wherever it conducts under 2% as well as the best, since the fit's errors of a few meV can exceed the bands' own dispersion along it.", "The undoped crystal's own electrons and holes change the coefficient by 10 μV/K or more up to 10¹⁸ per cm³ at 600 K and up to 10¹⁹ at 900 K, and the second set's often at heavier doping and lower temperature too. Those values hang on the gap, and on giving electrons and holes the same relaxation time.", "A Seebeck coefficient is also null where the Fermi level would lie over 0.5 eV beyond the gap, which wasn't calculated.", "The values without an axis are for grains of all orientations side by side. It can conduct under 5% as well along c as it does at best, so the coefficient there is of little use, and a few carriers of the other sign can set it.", "The remaining notes are on the crystal's structure and ground state.", "In r²SCAN+rVV10, a gap as narrow as this crystal's is often half the real one, or less."]}, "run_times": {"this_property": ["r²SCAN single point, 2 runs (9 atoms): 12 s (98 k-points) and 17 s (225 k-points) on 4 vCPUs (AMD EPYC).", "r²SCAN single point with band energies, 2 runs (9 atoms, 144 k-points): 17 s (bands at 14 k-points) and 33 s (bands at 78 k-points) on 4 vCPUs (AMD EPYC).", "r²SCAN+SOC single point with band energies, 4 runs (9 atoms, 144 k-points): from 14 s (bands at 5 k-points) to 26 s (bands at 38 k-points) on 16 vCPUs (AMD EPYC), summing to 79 s.", "Gaussian-process model of a hybrid's correction to the bands, 4 runs: 1 to 2 s each on 4 vCPUs (AMD EPYC), summing to 5 s.", "HSE06+SOC single point with band energies, 4 runs (9 atoms, 25 k-points, light settings): from 3.2 min (bands at 9 k-points) to 4.9 min (bands at 12 k-points) on 16 vCPUs (AMD EPYC), summing to 16 min.", "r²SCAN+SOC single point with band energies, 4 runs (9 atoms, 144 k-points): from 62 s to 74 s (both of those: bands at 99 k-points) on 16 vCPUs (Intel Xeon), summing to 4.6 min.", "BoltzTraP2, band interpolation and Boltzmann transport, 3 runs (9 atoms, 14 bands): from 19 s (237 irreducible k-points) to 52 s (457 irreducible k-points) on 4 vCPUs (AMD EPYC), summing to 2.0 min.", "Together these used 6.0 vCPU-hours."]}}